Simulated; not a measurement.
{"formula": "Al2CS", "space_group": "I-42d", "property": "point defect", "of": {"defect": "interstitial S"}, "method": {"name": "r²SCAN supercell at one k-point, searched from several starting structures in PBEsol, corrected for its size, and set against HSE06's band edges", "program": "VASP 6.6.1, with our DFT code for the band edges and the permittivity, and pydefect 0.10.1 for the correction", "known_error": "This sort of defect wasn't checked systematically, but donors' levels deeper than 0.1 eV were 0.4 eV from measured ones on average, and anion vacancies' 0.6 eV; formation energies were 0.5 eV off for Schottky and Frenkel pairs, nearly all in halides, and a like calculation of neutral oxygen vacancies was 0.8 eV off."}, "notes": ["Charges from +4 to −2 were calculated, in a supercell of 64 atoms whose images lie 10.0 Å apart. There, at one mean-value k-point, away from Γ, VASP relaxed 23 defect structures with PBEsol, and then, with r²SCAN, the best at each charge that the defect held. A relaxation stops, often at its first step in the second functional, once it is predicted to gain under 4 meV more in the first or 8 meV in the second, and that gain is counted. One that runs out of steps may have up to 50 meV left. The size correction (after Kumagai and Oba) uses a static permittivity of 8.9 to 10.4 by axis.", "Aligned by the mean electrostatic potential, HSE06's valence-band top lies 0.47 eV below r²SCAN's, and its conduction-band bottom 0.01 eV below r²SCAN's, whose gap is 2.07 eV with the supercell's settings. Unless it is said below, a deep level stays put while those edges move, so its depth changes by that edge's shift.", "The remaining notes are on the crystal's structure and ground state.", "The gap in r²SCAN is typically 20 to 30% too narrow, by our tests."], "caution": "Some of these results are doubtful; see the notes after them.", "values": {"host_band_gap_eV": 2.52, "stable_charges": [1, 0], "transition_levels": [{"charges": "+1/0", "above_valence_band_eV": 1.5, "below_conduction_band_eV": 1.02}], "formation_energy_with_fermi_level_at_valence_band_top_eV": {"+4": 4.5, "+3": 4.49, "+2": 4.5, "+1": 4.17, "0": 5.68, "-1": 9.04, "-2": 11.04}, "formation_energy_with_fermi_level_in_mid_gap_eV": 5.43, "growth_for_these_energies": {"favours_the_defect": "most", "chemical_potentials_from_elements_at_0_K_eV": {"S": -1.92}, "in_equilibrium_with": ["elemental C", "solid Al₄CS₄ from our own calculations"]}, "opposite_growth": {"chemical_potentials_from_elements_at_0_K_eV": {"S": -2.36}, "in_equilibrium_with": ["elemental Al", "solid Al₄C₃ from the Materials Project"], "adds_to_formation_energy_eV": 0.44}, "unpaired_electrons": {"+1": 1, "0": 0}, "capture_of_a_carrier": {"charge_before": 0, "captures": "hole", "zero_phonon_line_eV": 1.5, "relaxation_energy_eV": 1.32, "mean_phonon_energy_meV": null, "huang_rhys_factor": null, "classical_barrier_to_nonradiative_capture_eV": null, "emission_peak_if_radiative_eV": null, "emission_width_at_300_K_eV": null}}, "structure": {"cell": {"a": 5.015, "c": 9.68}, "sites": [["Al", "8d", 0.1762, 0.25, 0.125], ["C", "4a", 0, 0, 0], ["S", "4b", 0, 0, 0.5]], "relaxed_in": "r²SCAN", "starting_structure": "a calculated one from the Open Quantum Materials Database"}, "ground_state": {"method": "r²SCAN", "program": "our DFT code", "energy_above_hull_meV_per_atom": 0, "magnetic_order": "none"}, "notes_on_the_results": {"notes": ["No negative state was found to be stable in the gap (though the crossing (0/−2) lies only 0.16 eV inside the conduction band).", "At a charge of 0, it has 1 S at 2.02 Å and 2 Al at 2.15 to 2.45 Å, and one S atom has moved 0.8 Å away from it. At a charge of +1, with one unpaired electron and 63% of the atoms' spin on one C and one S, it has 1 C at 1.72 Å, and one Al atom has moved 0.9 Å away from it.", "At a charge of −2 it or the atoms near it can rearrange, but the best such structure that was found misses being stable by 0.32 eV where it comes nearest: it has 3 Al at 2.19 to 2.41 Å, and one S atom has moved 1.4 Å away from it.", "From its element at 0 K, whatever else that would form, it costs 1.92 eV less.", "At a charge of 0 the defect can capture a hole from the valence-band top, which frees 1.50 eV. The atoms then rearrange, by 15.2 amu^½ Å in mass-weighted distance, and give 1.32 eV to phonons, so the emission peaks at 0.19 eV. Of that relaxation, 0.06 eV is the correction for the cell's size, mostly for the ions' polarisation beyond it. The motion and its forces are only those within the cell. An atom moves by 1.5 Å or more, so that distance is too long if a like site lies nearer. By the forces that set off that motion, the phonons' mean energy is 11 meV, and so the Huang–Rhys factor is 116. That makes the band 0.29 eV wide at half its height in the cold, and 0.62 eV at 300 K. The two states' parabolas cross 0.01 eV up, which is the classical barrier to capture without light. Any error in HSE06's gap passes into these energies. One pair of parabolas doesn't describe so long a move, so the phonons' energy, the Huang–Rhys factor and the barrier can't be trusted. By these energies so much of what the capture frees goes to phonons that it would hardly give light, so its peak and width are only for information. In our tests in GaN, this method's emission peaks were 0.15 to 0.9 eV too low.", "The size correction reaches 3.7 eV, so the energy at a charge of +4 and +3 is less sure. Each charge's spin was chosen at a k-point that splits degenerate levels, and in PBEsol unless another came close there, so a higher one may be the true one. Only its likeliest places were calculated, so a lower one may have been missed. Only the nearest neighbours are listed, so longer bonds may be left out. HSE06 often makes so wide a gap too narrow, by a few tenths of an eV or, in the widest, by over 2 eV, so levels may lie further from one edge or both than is given, and one just inside the true gap may be missed. The edges' error also passes into the formation energies of charged states, and of those with a shallow or localised carrier."]}, "run_times": {"this_property": ["Our DFT code, r²SCAN single point (8 atoms, 75 k-points): 3 s on 4 vCPUs (AMD EPYC 9R45).", "Our DFT code, HSE06 single point with band energies (8 atoms, 75 k-points, bands at 2 k-points): 16 s on 16 vCPUs (Intel Xeon).", "Our DFT code, r²SCAN single point with band energies (8 atoms, 147 k-points, bands at 4 k-points): 3 s on 4 vCPUs (AMD EPYC 9R45).", "Our DFT code, r²SCAN DFPT Γ-point phonons, permittivity and Born charges with their ground state (8 atoms, 128 k-points, further k-points of its own for the field's response): 12 s on 16 vCPUs (Intel Xeon).", "pydefect, finite-size charge corrections, 26 runs: 2 to 3 s each on 4 vCPUs, summing to 65 s.", "Its runs, timed or not, include those on the perfect crystal, and any on an element, but not those behind its hull of competing phases."]}}